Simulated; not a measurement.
{"formula": "Sc3Rh4Ga2", "space_group": "P-3m1", "property": "relaxed structure and formation energy", "method": {"name": "r²SCAN", "program": "dft", "known_error": "On alloys and other crystals with few anions or none in our tests, it missed measured formation enthalpies by 0.05 eV per atom and volumes by 1.5% on average. Its competing phases and elements may have used any of our builds. Put on one zero, their energies agreed within 0.13 meV per atom in nine of ten, but about one magnetic run in fifty ended in another state."}, "notes": ["A learned potential took the relaxation's first steps, and DFT finished it. No distortion of lower symmetry was looked for, except any that an order of spins or orbitals brings, so the crystal may be unstable against one.", "The hull is built from a list of measured and predicted phases of these elements, in the same method. Most of those were relaxed by a learned potential and then loosely by DFT, which in a few left the potential's cell as it was.", "In our tests the cohesive energies of 22 transition metals missed by 0.4 eV per atom on average, and a compound carries its elements' errors in proportion.", "The states at the Fermi level are averaged over about 0.1 eV.", "A label such as Sc1 counts that element's sites, in the structure's order.", "The formation energy is relative to hcp Sc (ferromagnetic in r²SCAN, unlike the real metal; the moments lower that metal by about 40 meV per Sc atom), fcc Rh and α-Ga.", "Our list of phases has no other structure of this formula, so none was compared."], "structure": {"cell": {"a": 4.4, "c": 8.373}, "sites": [["Sc", "1a", 0, 0, 0], ["Sc", "2d", "1/3", "2/3", 0.4153], ["Rh", "2c", 0, 0, 0.3217], ["Rh", "2d", "1/3", "2/3", 0.1045], ["Ga", "2d", "1/3", "2/3", 0.7856]], "relaxed_in": "r²SCAN", "before_relaxation": {"source": "a calculated one from the Alexandria database", "space_group": "P-3m1", "cell": {"a": 4.432, "c": 8.447}, "sites": [["Sc", "1a", 0, 0, 0], ["Sc", "2d", "1/3", "2/3", 0.4152], ["Rh", "2c", 0, 0, 0.3231], ["Rh", "2d", "1/3", "2/3", 0.1045], ["Ga", "2d", "1/3", "2/3", 0.7852]]}}, "values": {"formation_energy_eV_per_atom": -0.931, "energy_above_hull_meV_per_atom": 86, "cohesive_energy_eV_per_atom": 5.32, "band_gap_eV": 0.0, "states_at_fermi_level_per_eV_per_atom": 0.45, "unenhanced_sommerfeld_coefficient_mJ_per_K2_per_mol_of_atoms": 1.06, "density_g_per_cm3": 8.11, "volume_Å3_per_atom": 15.6, "magnetic_order": "none", "dimensions_of_bonding": 3, "is_polar": false, "nearest_neighbours_Å": {"Sc–Rh": 2.6, "Rh–Ga": 2.67}, "neighbours": {"Sc1": "8 Rh at 2.69 Å and 6 Ga at 3.11 Å", "Sc2": "7 Rh (1 at 2.60, 3 at 2.66 and 3 at 3.36 Å), 3 Sc at 2.91 Å and 4 Ga (3 at 3.05 and 1 at 3.10 Å)", "Rh1": "7 Sc (3 at 2.66, 1 at 2.69 and 3 at 3.36 Å), 3 Ga at 2.69 Å and 4 Rh (1 at 2.99 and 3 at 3.12 Å)", "Rh2": "4 Sc (1 at 2.60 and 3 at 2.69 Å), 4 Ga (1 at 2.67 and 3 at 2.70 Å) and 6 Rh (3 at 3.08 and 3 at 3.12 Å)", "Ga": "7 Rh (1 at 2.67, 3 at 2.69 and 3 at 2.70 Å) and 7 Sc (3 at 3.05, 1 at 3.10 and 3 at 3.11 Å)"}, "lowest_mixture_of_other_formulas": [{"formula": "ScRh2Ga", "space_group": "Fm-3m", "share_of_atoms": 0.5, "formation_energy_eV_per_atom": -1.038, "structure_is_from": "the Materials Project"}, {"formula": "ScRh", "space_group": "Pm-3m", "share_of_atoms": 0.25, "formation_energy_eV_per_atom": -1.075, "structure_is_from": "the Materials Project"}, {"formula": "Sc6Rh5Ga7", "space_group": "P6_3/mcm", "share_of_atoms": 0.25, "formation_energy_eV_per_atom": -0.919, "structure_is_by_analogy": true}], "energy_above_that_mixture_meV_per_atom": 86}, "notes_on_the_results": {"notes": ["No lower state came from starting with parallel spins."]}, "run_times": {"relaxation_and_ground_state": ["The learned potential PET-MAD, first guess at the structure, which DFT may not use (9 atoms): 14 s on 4 vCPUs (AMD EPYC).", "r²SCAN single point, 5 runs (9 atoms): from 9 s (81 k-points, spin-polarised) to 15 s (726 k-points) on 4 vCPUs (AMD EPYC), summing to 59 s.", "r²SCAN relaxation (9 atoms, 375 k-points, 4 steps): 8 s on 16 vCPUs (AMD EPYC).", "r²SCAN single point with band energies (9 atoms, 375 k-points, bands at 208 k-points): 9 s on 16 vCPUs (AMD EPYC).", "Together these used 9.4 vCPU-minutes."]}}